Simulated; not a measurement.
{"formula": "Ba2TiS4", "space_group": "Pnma", "property": "point defect", "of": {"defect": "interstitial S"}, "method": {"name": "r²SCAN+rVV10 supercell at one k-point, searched from several starting structures in PBEsol, corrected for its size, and set against HSE06's band edges", "program": "VASP 6.6.1, with our DFT code for the band edges and the permittivity, and pydefect 0.10.1 for the correction"}, "notes": ["Only its likeliest places were calculated, so a lower one may have been missed. Only the nearest neighbours are listed, so longer bonds may be left out. HSE06 often makes so wide a gap too narrow, by a few tenths of an eV or, in the widest, by over 2 eV, so levels may lie further from one edge or both than is given, and one just inside the true gap may be missed. The edges' error also passes into the formation energies of charged states, and of those with a shallow or localised carrier.", "The remaining notes are on the crystal's structure and ground state.", "The gap in r²SCAN+rVV10 is typically 20 to 30% too narrow, by our tests."], "caution": "Some of these results are doubtful; see the notes after them.", "values": {"host_band_gap_eV": 2.96, "stable_charges": [2, 0, -2], "transition_levels": [{"charges": "+2/0", "above_valence_band_eV": 0.45, "below_conduction_band_eV": 2.51}, {"charges": "0/-2", "above_valence_band_eV": 2.18, "below_conduction_band_eV": 0.77}], "formation_energy_with_fermi_level_at_valence_band_top_eV": {"+2": -0.46, "0": 0.44, "-2": 4.8}, "formation_energy_with_fermi_level_in_mid_gap_eV": 0.44, "growth_for_these_energies": {"favours_the_defect": "most", "chemical_potentials_from_elements_at_0_K_eV": {"S": -0.1}, "in_equilibrium_with": ["solid BaTiS₃ from Alexandria", "solid BaS₃ from the Materials Project"]}, "opposite_growth": {"chemical_potentials_from_elements_at_0_K_eV": {"S": -1.5}, "in_equilibrium_with": ["solid Ba₃TiS₅ from the Materials Project", "solid BaTi₁₂S₁₆ (structure by analogy)"], "adds_to_formation_energy_eV": 1.4}}, "structure": {"cell": {"a": 9.083, "b": 6.815, "c": 12.329}, "sites": [["Ba", "4c", 0.0246, 0.25, 0.1734], ["Ba", "4c", 0.367, 0.25, 0.9168], ["Ti", "4c", 0.2721, 0.25, 0.5737], ["S", "4c", 0.0187, 0.25, 0.9067], ["S", "4c", 0.1927, 0.25, 0.4009], ["S", "8d", 0.1672, 0.5096, 0.6503]], "relaxed_in": "r²SCAN+rVV10", "starting_structure": "a measured one from the Crystallography Open Database"}, "ground_state": {"method": "r²SCAN+rVV10", "program": "our DFT code", "energy_above_hull_meV_per_atom": 0, "magnetic_order": "none"}, "notes_on_the_results": {"notes": ["Charges from +2 to −2 were calculated, in a supercell of 56 atoms whose images lie 11.4 Å apart. There, at one mean-value k-point, away from Γ, VASP relaxed a range of defect structures with PBEsol, and then, with r²SCAN+rVV10, the best at each charge that the defect held. A relaxation stops, often at its first step in the second functional, once it is predicted to gain under 4 meV more in the first or 8 meV in the second, and that gain is counted. One that runs out of steps may have up to 50 meV left. The size correction (after Kumagai and Oba) uses a static permittivity of 12 to 20 by axis.", "Aligned by the mean electrostatic potential, HSE06's valence-band top lies 0.33 eV below r²SCAN+rVV10's, and its conduction-band bottom 0.26 eV above r²SCAN+rVV10's, whose gap is 2.37 eV with the supercell's settings. Unless it is said below, a deep level stays put while those edges move, so its depth changes by that edge's shift.", "The level (+2/0) takes more than one electron at once (negative U), and there the charge +1 lies 0.18 eV higher. The level (0/−2) takes more than one electron at once (negative U), and there the charge −1 lies 0.25 eV higher with its hole self-trapped (and its self-interaction taken out).", "At a charge of −2, it has 2 Ti at 2.53 to 2.75 Å and 4 Ba at 3.01 to 3.45 Å, and 2 S atoms have moved 1.0 to 1.1 Å away from it. At a charge of 0, it has 1 S at 2.11 Å and 1 Ti at 2.47 Å, and one S atom has moved 0.9 Å away from it. At a charge of +2, it has 2 S at 2.06 to 2.11 Å, and one S atom has moved 1.3 Å off its site.", "From its element at 0 K, whatever else that would form, it costs 0.10 eV less.", "The following capture's numbers are only for information, and aren't settled, since one of its two states is never stable. At a charge of −1 the defect can capture an electron from the conduction-band bottom, which frees 1.02 eV. The atoms then move, and give 0.80 eV to phonons, so the emission peaks at 0.23 eV. Of that relaxation, 0.22 eV is the correction for the cell's size, mostly for the ions' polarisation beyond it. The motion and its forces are only those within the cell. By the forces that set off that motion, the phonons' mean energy is 27 meV, and so the Huang–Rhys factor is 30. That makes the band 0.34 eV wide at half its height in the cold, and 0.50 eV at 300 K. The two states' parabolas cross 0.02 eV up, which is the classical barrier to capture without light. Any error in HSE06's gap passes into these energies. This capture is at the level (−1/−2), 1.93 eV above the valence-band top and 1.02 eV below the conduction-band bottom. That isn't among the levels above, since the state at a charge of −1 misses being stable by 0.25 eV where it comes nearest. In that state the hole traps itself. It is shared by two S, which close from 3.13 to 2.73 Å and hold 33% and 26% of its orbital. Farther out, one S at 3.12 Å moves most, by 0.45 Å. Stiff modes rule the phonons' mean energy, so the Huang–Rhys factor is a lower bound. By these energies so much of what the capture frees goes to phonons that it would hardly give light, so its peak and width are only for information. In our tests in GaN, this method's emission peaks were 0.15 to 0.9 eV too low.", "Its structures include those of a second search, for the crystal's doping limits, which chooses its own starting structures and charges. The best structure at a charge of −2 came from the search for a trapped hole, one of whose distortions stays when the hole is taken out. That search was then made again. Each of those new best structures, as PBEsol had it, was also relaxed at the charges beside its own, which gave a new or lower structure at a charge of −1. Such a structure was kept in place of the first search's only if r²SCAN+rVV10 put it over 0.05 eV lower, both with and without the size correction and the band edges' moves. As a check, the structure that traps the hole was relaxed in r²SCAN+rVV10 without it, at a charge of −2. It ended 0.01 eV above the state that is counted.", "These numbers aren't settled, and are only for information. With the Fermi level at the valence-band top, the formation energy came out at 0.17 eV at a charge of +1.", "With the Fermi level at the valence-band top, the formation energy is 2.87 eV at a charge of −1. By these runs that charge is never stable.", "With the Fermi level less than 0.23 eV above the valence-band top, or less than 0.56 eV below the conduction-band bottom, its energy is below zero, so it would form until it had pushed the Fermi level back.", "The remaining notes are on the crystal's structure and ground state.", "Learned potentials relaxed some other structures of this formula and put them higher, and DFT didn't calculate them, so one may still be lower."], "on_the_method": {"known_error": "This sort of defect wasn't checked systematically, but donors' levels deeper than 0.1 eV were 0.4 eV from measured ones on average, and anion vacancies' 0.6 eV; formation energies were 0.5 eV off for Schottky and Frenkel pairs, nearly all in halides, and a like calculation of neutral oxygen vacancies was 0.8 eV off."}}, "run_times": {"this_property": ["Our DFT code, r²SCAN single point (28 atoms, 18 k-points): 20 s on 4 vCPUs (AMD EPYC).", "Our DFT code, r²SCAN single point (28 atoms, 48 k-points): 13 s on 16 vCPUs (AMD EPYC).", "Our DFT code, r²SCAN single point with band energies, 2 runs (28 atoms, 18 k-points): 13 s (bands at 19 k-points) and 23 s (bands at 44 k-points) on 16 vCPUs (AMD EPYC).", "Our DFT code, HSE06 single point with band energies (28 atoms, 18 k-points, bands at 1 k-point): 3.7 min on 32 vCPUs (AMD EPYC).", "Our DFT code, r²SCAN single point with band energies (28 atoms, 32 k-points, bands at 4 k-points): 14 s on 16 vCPUs (AMD EPYC).", "Our DFT code, r²SCAN DFPT Γ-point phonons, permittivity and Born charges with their ground state (28 atoms, 24 k-points, further k-points of its own for the field's response): 1.8 min on 16 vCPUs (AMD EPYC).", "pydefect, finite-size charge corrections, 36 runs: 2 to 7 s each on 4 vCPUs, summing to 1.7 min.", "Its runs, timed or not, include those on the perfect crystal, and any on an element, but not those behind its hull of competing phases."]}}